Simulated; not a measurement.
{"formula": "CaMg4Sn5", "space_group": "P4/mmm", "property": "plasma frequency and Fermi velocity", "method": {"name": "r²SCAN", "program": "The DFT code and BoltzTraP2 26.3.1", "known_error": "In our tests on 28 metals, its plasma frequencies missed the measured ones by 13% in the median and were mostly too high, most of all in the magnets Fe and FeSn, at 1.7 and 2.6 times the measured."}, "notes": ["BoltzTraP2 interpolated the bands from 3750 irreducible k-points. The sums over the Fermi surface are at 300 K, without spin–orbit coupling. The plasma frequency is Drude's, unscreened. All electrons are taken to have one mean free path λ, which isn't calculated. Correlations that make electrons heavier are left out.", "The remaining notes are on the crystal's structure and ground state.", "r²SCAN puts grey tin, the reference for Sn, about 0.1 eV per atom too far below white tin, the metal (against the real difference in Mehl et al., arXiv:2010.07168). So a metal's formation energy can be about 0.1 eV too high for each Sn atom, as our fit to measured intermetallics also finds, with a wide scatter. That changes its energy above the hull only where elemental Sn is a competing phase."], "structure": {"cell": {"a": 3.81, "c": 17.014}, "sites": [["Ca", "1a", 0, 0, 0], ["Mg", "2g", 0, 0, 0.2117], ["Mg", "2g", 0, 0, 0.4027], ["Sn", "1d", 0.5, 0.5, 0.5], ["Sn", "2h", 0.5, 0.5, 0.1197], ["Sn", "2h", 0.5, 0.5, 0.3068]], "relaxed_in": "r²SCAN", "starting_structure": "a calculated one from the Alexandria database"}, "values": {"plasma_frequency_eV": 7.83, "rms_fermi_velocity_1e5_m_per_s": 11.3, "resistivity_times_mean_free_path_1e-16_ohm_m2": 9.44, "lowest_plasma_frequency_eV": 5.66, "highest_plasma_frequency_eV": 8.72, "resistivity_times_mean_free_path_along_best_axis_1e-16_ohm_m2": 7.94, "resistivity_times_mean_free_path_along_worst_axis_1e-16_ohm_m2": 15.2}, "ground_state": {"method": "r²SCAN", "program": "dft", "energy_above_hull_meV_per_atom": 156, "magnetic_order": "none"}, "notes_on_the_results": {"notes": ["The plasma frequency is 8.72 eV in the ab plane and 5.66 along c, with a root mean square of 7.83. On their own k-mesh, these sums have 0.46 states per eV and atom at the Fermi level.", "The resistivity times λ is 7.94 × 10⁻¹⁶ Ω m² in the ab plane and 15.2 along c, with a harmonic mean of 9.44."]}, "run_times": {"this_property": ["r²SCAN single point with band energies (10 atoms, 200 k-points, bands at 44 k-points): 21 s on 4 vCPUs (Intel Xeon).", "r²SCAN single point with band energies, 11 runs (10 atoms, 200 k-points): from 9 s (bands at 98 k-points) to 53 s (bands at 1,875 k-points) on 16 vCPUs (AMD EPYC), summing to 4.7 min.", "BoltzTraP2, band interpolation and Boltzmann transport, 5 runs (10 atoms, 14 bands): from 20 s (44 irreducible k-points) to 39 s (1,444 irreducible k-points) on 4 vCPUs (Intel Xeon), summing to 2.3 min.", "BoltzTraP2, band interpolation and Boltzmann transport (10 atoms, 14 bands, 3,750 irreducible k-points): 87 s on 32 vCPUs (AMD EPYC).", "Together these used 2.2 vCPU-hours."]}}